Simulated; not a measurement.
{"formula": "BiMnO(AsO4)", "space_group": "P-1", "property": "Bader charges", "method": {"name": "r²SCAN+U (U = 1.7 eV on Mn), with Bader's analysis of the density", "program": "our DFT code", "known_error": "In our tests on over 100 crystals, our DFT code's and VASP's mean charges of an element differed by 0.01 e in the median, and by about 0.3 e at most, in perchlorates, where our DFT code's match a calculation with all the electrons."}, "notes": ["A Bader charge is not an oxidation state: in a salt it's usually smaller, and in an alloy it also counts how the atoms share the space.", "Our own script averages the atoms' charges, and gives any maximum of the density on a bond between two like atoms of a non-metal or metalloid to those atoms.", "The values leave out spin–orbit coupling.", "The remaining notes are on the crystal's structure and ground state.", "In our tests on oxides of divalent Mn or Ni, the gap in r²SCAN with a U was mostly too narrow, by up to 1.8 eV.", "With spin–orbit coupling a gap in r²SCAN+U is usually too narrow, so it needn't be nearer the real one than the gap without.", "r²SCAN+U can choose the wrong magnetic order, or give one to a crystal that really has none."], "caution": "The crystal's structure or ground state is in some doubt; see the notes after the results.", "values": {"mean_charges_e": {"Bi": 1.96, "Mn": 1.59, "As": 2.81, "O": -1.27}, "mean_basin_volumes_Å3": {"Bi": 20.0, "Mn": 10.3, "As": 7.9, "O": 14.6}}, "structure": {"cell": {"a": 5.383, "b": 6.922, "c": 6.917, "alpha": 109.42, "beta": 96.45, "gamma": 109.05}, "sites": [["Bi", "2i", 0.0881, 0.027, 0.2565], ["Mn", "2i", 0.3269, 0.7159, 0.8669], ["As", "2i", 0.3489, 0.6193, 0.3224], ["O", "2i", 0.0967, 0.3752, 0.2828], ["O", "2i", 0.2218, 0.7245, 0.1637], ["O", "2i", 0.2637, 0.0469, 0.003], ["O", "2i", 0.3679, 0.407, 0.7397], ["O", "2i", 0.429, 0.7917, 0.5819]], "relaxed_in": "r²SCAN+U (U = 1.7 eV on Mn)", "starting_structure": "a calculated one from the Materials Project"}, "ground_state": {"method": "r²SCAN+U", "program": "our DFT code", "energy_above_hull_meV_per_atom": 0, "magnetic_order": "antiferromagnetic"}, "notes_on_the_results": {"notes": ["The remaining notes are on the crystal's structure and ground state.", "The ground state's band edges weren't searched for again with spin–orbit coupling, so its gap with that may be too wide."]}, "run_times": {"this_property": ["Our DFT code, r²SCAN+U single point with Bader charges (32 atoms, 105 k-points, spin-polarised): 63 s on 16 vCPUs (AMD EPYC)."]}}